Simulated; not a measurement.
{"formula": "Mn3Ge", "space_group": "P6_3/mmc", "property": "relaxed structure and ground state", "method": {"name": "PBE", "program": "dft", "in_general": "The crystal is relaxed with density functional theory in a plane-wave PAW code, using PBE, a GGA functional, with spin. DFT starts from a learned potential's guess (PET-MAD or PET-OMat) where that lies near the starting structure, and from the starting structure too where the guess goes far. A few collinear magnetic orders are tried wherever a moment survives, and the relaxation keeps the starting symmetry unless such an order lowers it. All this is at 0 K, for perfectly ordered crystals, without zero-point energy, spin–orbit coupling, a Hubbard U or long-range dispersion forces.", "caveats": ["Real crystals have a little extra Mn on the Ge sites. This is the ideal Mn₃Ge."]}, "values": {"volume_Å3_per_atom": 12.14, "density_g_per_cm3": 8.12, "formation_energy_eV_per_atom": -0.078, "band_gap_eV": 0.0, "magnetic_order": "antiferromagnetic", "net_spin_moment_μB_per_formula_unit": 0.0, "largest_atomic_spin_moment_μB": 1.88}, "structure": {"cell": {"a": 5.155, "c": 4.219}, "sites": [["Mn", "6h", 0.8369, 0.6738, 0.25], ["Ge", "2c", "1/3", "2/3", 0.25]], "relaxed_in": "PBE", "starting_structure": "a calculated one from the Materials Project", "before_relaxation": {"space_group": "P6_3/mmc", "cell": {"a": 5.178, "c": 4.178}, "sites": [["Mn", "6h", 0.8387, 0.6774, 0.25], ["Ge", "2c", "1/3", "2/3", 0.25]]}}, "notes_on_the_results": {"notes": ["Relaxed Mn₃Ge: space group P6_3/mmc, 8 atoms in the primitive cell, 12.14 Å³ per atom, 8.12 g/cm³", "Neighbours: Mn has 8 Mn (2 at 2.52, 4 at 2.56 and 2 at 2.63 Å) and 4 Ge (2 at 2.58 and 2 at 2.60 Å) [anticuboctahedron]. Ge has 12 Mn (6 at 2.58 and 6 at 2.60 Å) [anticuboctahedron]. The shortest Ge–Ge distance is 3.65 Å.", "Formation energy: −0.078 eV per atom, from α-Mn (space group I-43m, taken as ferrimagnetic, unlike the real metal) and Ge (space group Fd-3m).", "Magnetism: antiferromagnetic, with no net moment. Spins are parallel out to 2.52 Å, and opposed in all of the Mn–Mn pairs at 2.56 Å and in none at 2.63 Å. The spins form alternating (001) layers, 2.1 Å apart. The moments within atomic spheres, whose radii are about 0.4 of each atom's shortest bond and so grow with it, are Mn ±1.88 μB.", "This is the lowest state found from 20 collinear starts. On the structure relaxed from parallel spins, rougher runs with fewer k-points give the states these energies in meV per Mn, by the share of Mn–Mn pairs that are opposed: this order (none at 2.49 Å, all at 2.53 Å and none at 2.67 Å), −69; none at 2.49 Å, all at 2.53 Å and 2/3 at 2.67 Å, −41; 1/3 at 2.49 Å, 2/3 at 2.53 Å and 1/3 at 2.67 Å, −19.2; 2/3 at 2.49 Å, 2/3 at 2.53 Å and 2/3 at 2.67 Å, −12.8; parallel, 0. With each relaxed and with the full k-points, this state lies 73 meV per Mn below parallel spins. The list leaves out further states, from −10.5 up.", "Band gap (PBE): none, so it is a metal. The density of states at the Fermi level, averaged over about 0.1 eV, is 0.68 per eV per atom."]}, "run_times": {"this_calculation": ["PBE single point, 25 runs: from 4 s (8 atoms, 441 k-points, light settings) to 68 s (8 atoms, 392 k-points, spin-polarised, light settings) on 4 vCPUs, summing to 17 min.", "PBE single point (16 atoms, 245 k-points, spin-polarised, light settings): 30 s on 16 vCPUs (AMD EPYC).", "PBE relaxation, 2 runs (8 atoms, spin-polarised, 5 steps): 77 s (576 k-points) and 1.9 min (441 k-points) on 4 vCPUs (Intel Xeon).", "PBE relaxation, 2 runs (spin-polarised, 8 steps): 1.7 min (8 atoms, 441 k-points) and 2.5 min (16 atoms, 210 k-points) on 16 vCPUs (AMD EPYC).", "PBE single point with band energies (8 atoms, 1,200 k-points, bands at 209 k-points, spin-polarised): 47 s on 16 vCPUs (AMD EPYC).", "Together these used 2.8 vCPU-hours."]}}